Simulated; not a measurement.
{"formula": "Ag3AsSe4", "space_group": "Pmn2_1", "property": "infrared spectrum", "method": {"name": "r²SCAN+rVV10, from the harmonic vibrations at Γ and the Born charges, with the response to a field in r²SCAN", "program": "dft", "known_error": "In our tests of r²SCAN on 200 measured infrared and Raman lines of 41 crystals, half of the frequencies were within 1.6% and nine in ten within 7%, soft ones worst, but no intensity was compared with a measurement."}, "notes": ["By symmetry, the optical modes are 10A2, seen in Raman spectra alone; and 13A1 + 9B1 + 13B2, seen in both Raman and infrared spectra.", "Only a few kinds of bond are examined in naming a mode's motion, so it may also stretch others.", "The lines are at their harmonic, transverse frequencies. Stability away from Γ wasn't calculated. Intensities are areas, averaged over directions and for a mole of the formula as it's written. A relative one has the largest as 100, and is null where symmetry forbids the line. Brackets give the direction of the field that is absorbed. Only the main shares of the kinetic energy are given.", "The remaining notes are on the crystal's structure and ground state.", "r²SCAN+rVV10 puts Cu's and Ag's filled d levels too high, so such a compound's gap is typically 0.6 to 1.1 eV too narrow, and can close."], "caution": "Some of these results are doubtful; see the notes after them.", "structure": {"cell": {"a": 7.97, "b": 7.41, "c": 6.663}, "sites": [["Ag", "2a", 0, 0.1628, 0], ["Ag", "4b", 0.2002, 0.2793, 0.3707], ["As", "2a", 0, 0.7996, 0.3997], ["Se", "2a", 0, 0.0755, 0.576], ["Se", "2a", 0, 0.8135, 0.0469], ["Se", "4b", 0.2354, 0.6293, 0.4984]], "relaxed_in": "r²SCAN+rVV10", "starting_structure": "a calculated one from the Alexandria database"}, "values": {"infrared_active_lines": 35, "strongest_line_cm-1": 260, "its_intensity_km_per_mol": 218, "total_intensity_km_per_mol": 699, "highest_polar_longitudinal_frequency_cm-1": 282, "lines": [{"frequency_cm-1": 7, "symmetry": "A2", "relative_intensity": null, "raman_active": true, "kinetic_energy": "Se 54%, Ag 41%"}, {"frequency_cm-1": 25, "symmetry": "B1 (∥ a)", "relative_intensity": 0, "raman_active": true, "kinetic_energy": "Ag 66%, Se 34%"}, {"frequency_cm-1": 27, "symmetry": "A2", "relative_intensity": null, "raman_active": true, "kinetic_energy": "Ag 75%, Se 24%"}, {"frequency_cm-1": 36, "symmetry": "B2 (∥ b)", "relative_intensity": 0, "raman_active": true, "kinetic_energy": "Ag 64%, Se 35%"}, {"frequency_cm-1": 39, "symmetry": "A1 (∥ c)", "relative_intensity": 0, "raman_active": true, "kinetic_energy": "Ag 68%, Se 31%"}, {"frequency_cm-1": 42, "symmetry": "B1 (∥ a)", "relative_intensity": 0, "raman_active": true, "kinetic_energy": "Ag 69%, Se 31%"}, {"frequency_cm-1": 44, "symmetry": "A2", "relative_intensity": null, "raman_active": true, "kinetic_energy": "Ag 83%, Se 16%"}, {"frequency_cm-1": 47, "symmetry": "A1 (∥ c)", "relative_intensity": 0, "raman_active": true, "kinetic_energy": "Ag 64%, Se 27%"}, {"frequency_cm-1": 52, "symmetry": "B2 (∥ b)", "relative_intensity": 0, "raman_active": true, "kinetic_energy": "Ag 78%, Se 17%"}, {"frequency_cm-1": 54, "symmetry": "A2", "relative_intensity": null, "raman_active": true, "kinetic_energy": "Ag 63%, Se 30%"}, {"frequency_cm-1": 56, "symmetry": "B2 (∥ b)", "relative_intensity": 0, "raman_active": true, "kinetic_energy": "Ag 68%, Se 23%"}, {"frequency_cm-1": 58, "symmetry": "B1 (∥ a)", "relative_intensity": 3, "raman_active": true, "kinetic_energy": "Ag 73%, Se 17%"}, {"frequency_cm-1": 58, "symmetry": "A1 (∥ c)", "relative_intensity": 5, "raman_active": true, "kinetic_energy": "Ag 83%"}, {"frequency_cm-1": 60, "symmetry": "A1 (∥ c)", "relative_intensity": 0, "raman_active": true, "kinetic_energy": "Ag 75%, Se 18%"}, {"frequency_cm-1": 71, "symmetry": "B2 (∥ b)", "relative_intensity": 10, "raman_active": true, "kinetic_energy": "Ag 87%"}, {"frequency_cm-1": 83, "symmetry": "A1 (∥ c)", "relative_intensity": 4, "raman_active": true, "kinetic_energy": "Se 41%, Ag 39%, As 21%"}, {"frequency_cm-1": 90, "symmetry": "B2 (∥ b)", "relative_intensity": 0, "raman_active": true, "kinetic_energy": "Se 48%, Ag 35%, As 18%"}, {"frequency_cm-1": 92, "symmetry": "B1 (∥ a)", "relative_intensity": 14, "raman_active": true, "kinetic_energy": "Ag 57%, Se 35%"}, {"frequency_cm-1": 93, "symmetry": "A2", "relative_intensity": null, "raman_active": true, "kinetic_energy": "Se 52%, Ag 24%, As 23%"}, {"frequency_cm-1": 104, "symmetry": "B2 (∥ b)", "relative_intensity": 4, "raman_active": true, "kinetic_energy": "Se 41%, Ag 39%, As 19%"}, {"frequency_cm-1": 111, "symmetry": "A1 (∥ c)", "relative_intensity": 0, "raman_active": true, "kinetic_energy": "Se 48%, Ag 31%, As 20%"}, {"frequency_cm-1": 114, "symmetry": "A2", "relative_intensity": null, "raman_active": true, "kinetic_energy": "Se 76%, Ag 24%"}, {"frequency_cm-1": 122, "symmetry": "A1 (∥ c)", "relative_intensity": 5, "raman_active": true, "kinetic_energy": "Se 89%"}, {"frequency_cm-1": 124, "symmetry": "B1 (∥ a)", "relative_intensity": 1, "raman_active": true, "kinetic_energy": "Se 88%"}, {"frequency_cm-1": 126, "symmetry": "A2", "relative_intensity": null, "raman_active": true, "kinetic_energy": "Se 67%, Ag 33%"}, {"frequency_cm-1": 132, "symmetry": "B1 (∥ a)", "relative_intensity": 0, "raman_active": true, "kinetic_energy": "Se 65%, Ag 31%"}, {"frequency_cm-1": 133, "symmetry": "B2 (∥ b)", "relative_intensity": 0, "raman_active": true, "kinetic_energy": "Se 92%"}, {"frequency_cm-1": 146, "symmetry": "B1 (∥ a)", "relative_intensity": 9, "raman_active": true, "kinetic_energy": "Se 78%, Ag 21%"}, {"frequency_cm-1": 156, "symmetry": "B2 (∥ b)", "relative_intensity": 5, "raman_active": true, "kinetic_energy": "Se 73%, Ag 26%"}, {"frequency_cm-1": 157, "symmetry": "A1 (∥ c)", "relative_intensity": 2, "raman_active": true, "kinetic_energy": "Se 69%, Ag 30%"}, {"frequency_cm-1": 161, "symmetry": "A2", "relative_intensity": null, "raman_active": true, "kinetic_energy": "Se 70%, Ag 29%"}, {"frequency_cm-1": 170, "symmetry": "A1 (∥ c)", "relative_intensity": 1, "raman_active": true, "kinetic_energy": "Se 74%, Ag 25%"}, {"frequency_cm-1": 170, "symmetry": "A2", "relative_intensity": null, "raman_active": true, "kinetic_energy": "Se 73%, Ag 27%"}, {"frequency_cm-1": 177, "symmetry": "B2 (∥ b)", "relative_intensity": 4, "raman_active": true, "kinetic_energy": "Se 86%"}, {"frequency_cm-1": 180, "symmetry": "B2 (∥ b)", "relative_intensity": 7, "raman_active": true, "kinetic_energy": "Se 68%, Ag 32%"}, {"frequency_cm-1": 184, "symmetry": "B1 (∥ a)", "relative_intensity": 3, "raman_active": true, "kinetic_energy": "Se 68%, Ag 31%"}, {"frequency_cm-1": 184, "symmetry": "A1 (∥ c)", "relative_intensity": 13, "raman_active": true, "kinetic_energy": "Se 70%, Ag 29%"}, {"frequency_cm-1": 197, "symmetry": "A1 (∥ c)", "relative_intensity": 2, "raman_active": true, "kinetic_energy": "Se 98%"}, {"frequency_cm-1": 202, "symmetry": "B2 (∥ b)", "relative_intensity": 8, "raman_active": true, "kinetic_energy": "Se 91%"}, {"frequency_cm-1": 260, "symmetry": "B1 (∥ a)", "relative_intensity": 100, "raman_active": true, "kinetic_energy": "As 61%, Se 39%", "motion": "stretches As–Se"}, {"frequency_cm-1": 265, "symmetry": "A2", "relative_intensity": null, "raman_active": true, "kinetic_energy": "As 61%, Se 39%", "motion": "stretches As–Se"}, {"frequency_cm-1": 267, "symmetry": "A1 (∥ c)", "relative_intensity": 61, "raman_active": true, "kinetic_energy": "As 63%, Se 37%", "motion": "stretches As–Se"}, {"frequency_cm-1": 271, "symmetry": "B2 (∥ b)", "relative_intensity": 17, "raman_active": true, "kinetic_energy": "As 62%, Se 38%", "motion": "stretches As–Se"}, {"frequency_cm-1": 273, "symmetry": "A1 (∥ c)", "relative_intensity": 8, "raman_active": true, "kinetic_energy": "As 61%, Se 39%", "motion": "stretches As–Se"}, {"frequency_cm-1": 279, "symmetry": "B2 (∥ b)", "relative_intensity": 30, "raman_active": true, "kinetic_energy": "As 66%, Se 34%", "motion": "stretches As–Se"}]}, "ground_state": {"method": "r²SCAN+rVV10", "program": "dft", "energy_above_hull_meV_per_atom": 39, "magnetic_order": "none"}, "notes_on_the_results": {"notes": ["The Born charges, as means over directions and each element's atoms, are 1.09 for Ag, 2.36 for As and −1.41 for Se. A line's dipole needn't follow from the mean Born charges, since their principal values run from 0.71 to 1.37 for Ag and from −2.52 to −0.46 for Se.", "The lowest vibration at Γ, at 7 cm⁻¹, is too near zero to tell whether the crystal would distort.", "The stiffness against its softest strain is too small, or too uncertain, to tell whether the structure is mechanically stable.", "The remaining notes are on the crystal's structure and ground state.", "The crystal's relaxation moved far from the starting structure.", "An estimate puts this formula's other structure higher. It rests on a stored DFT result in the DFT code's r²SCAN, shifted by a fit to the scale of the DFT code's r²SCAN+rVV10. Only the shift depends on a structure that a learned potential relaxed."]}, "run_times": {"this_property": ["r²SCAN+rVV10 finite-difference Γ-point phonons with their ground state (16 atoms, 120 k-points): 16 min on 16 vCPUs (Intel Xeon).", "r²SCAN DFPT permittivity and Born charges with their ground state (16 atoms, 120 k-points, further k-points of its own for the field's response): 10 min on 4 vCPUs (AMD EPYC 9R45).", "Together these used 4.9 vCPU-hours."]}}